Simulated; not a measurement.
{"formula": "VSe", "space_group": "P6_3/mmc", "property": "lattice thermal conductivity", "of": {"temperature_K": 600}, "method": {"name": "the phonons' Boltzmann equation with three-phonon, four-phonon and isotope scattering but none by spins, and wave-like tunnelling between branches, on forces from r²SCAN", "program": "The DFT code, phono3py 4.13 and FourPhonon 1.3, with our own scripts for the force constants", "known_error": "In our test of r²SCAN near 300 K on 44 crystals that are bonded in three dimensions, it lay typically 13% above single crystals' measured values and 50% above polycrystals', and one in ten was off by a factor of 2. None of those was a metal or a magnet, or held hydrogen."}, "notes": ["The conductivity is a mean over directions, for the perfect lattice as it is at 0 K, whether or not that survives to this temperature.", "The force constants were fitted to the forces in 32 randomly displaced supercells, with Born charges found by perturbation theory with PBEsol+U, on the crystal as relaxed in that, with a U of 2.4 eV on V.", "The strongest bonds set the cubic forces' share, which says little of a loosely held atom.", "The carriers' medians are weighted by the heat that each mode carries, and that of the free path needn't be the product of the other two. These medians follow whichever modes still carry the heat, so more scattering can raise them.", "Branches are counted from the lowest at each wavevector.", "The phonons' mesh has 3,971 wavevectors, and a listed mode's share of the heat is that of all its equivalent wavevectors together. The modes nearest Γ also stand for the longer waves that the mesh misses, so their shares, and those of the lowest frequencies, depend on the mesh. The four-phonon rates are sampled at random, so the lifetime and share of a mode that is scattered mostly that way can be far off.", "Tunnelling between branches is in the conductivity, and is left out of the shares of the heat and of the medians.", "The grains' walls are taken to scatter every phonon. The values by axis within one grain have the bulk crystal's tunnelling.", "The heat capacity and the diffusivity too are the vibrations' alone.", "Wavevectors q are in the reciprocal axes of the conventional cell.", "The remaining notes are on the crystal's structure and ground state.", "A non-collinear magnetic order, of which none was calculated, may be lower.", "r²SCAN can choose the wrong magnetic order, or give one to a crystal that really has none."], "caution": "The crystal's structure or ground state is in some doubt; see the notes after the results.", "structure": {"cell": {"a": 3.75, "c": 6.049}, "sites": [["V", "2a", 0, 0, 0], ["Se", "2c", "1/3", "2/3", 0.25]], "relaxed_in": "r²SCAN", "starting_structure": "a measured one from the Crystallography Open Database"}, "values": {"conductivity_W_per_m_K": 8.4, "conductivity_by_axis_W_per_m_K": {"a": 7.1, "b": 7.1, "c": 11}, "isotopically_pure_conductivity_W_per_m_K": 8.6, "conductivity_in_100_nm_grains_W_per_m_K": 6.9, "conductivity_by_axis_within_one_100_nm_grain_W_per_m_K": {"a": 5.6, "b": 5.6, "c": 9.4}, "frequency_below_which_heat_is_carried_in_100_nm_grains_cm-1": {"50%": 115, "90%": 176}, "percent_of_heat_by_the_lowest_three_branches_in_100_nm_grains": 59, "lattice_thermal_diffusivity_mm2_per_s": 3.8, "isochoric_heat_capacity_MJ_per_m3_K": 2.21, "heat_carriers": {"median_free_path_nm": 11, "median_speed_km_per_s": 2.6, "median_lifetime_ps": 3.8, "percent_of_heat_capacity_that_carries_half_the_heat": 7.4}, "frequency_below_which_heat_is_carried_cm-1": {"50%": 107, "90%": 172}, "percent_of_heat_by_frequency_cm-1": {"0 to 25": 6, "25 to 50": 11, "50 to 75": 12, "75 to 100": 17, "100 to 125": 16, "125 to 150": 15, "150 to 175": 14, "175 to 200": 3, "200 to 225": 4, "over 225": 2}, "percent_of_heat_by_branch": {"1": 23, "2": 14, "3": 27, "4": 12, "5": 11, "6": 6, "7 to 12": 7}, "modes_that_carry_the_most_heat": [{"branch": 3, "at": "q = (1/19, 0, 0)", "equivalent_wavevectors": 6, "frequency_cm-1": 27, "speed_km_per_s": 4.9, "lifetime_ps": 62, "percent_of_heat": 2.8}, {"branch": 1, "at": "q = (1/19, 0, 1/11)", "equivalent_wavevectors": 12, "frequency_cm-1": 19, "speed_km_per_s": 2.5, "lifetime_ps": 100, "percent_of_heat": 2.2}, {"branch": 3, "at": "q = (0, 0, 1/11)", "equivalent_wavevectors": 2, "frequency_cm-1": 24, "speed_km_per_s": 4.7, "lifetime_ps": 96, "percent_of_heat": 1.4}, {"branch": 1, "at": "q = (1/19, 0, 0)", "equivalent_wavevectors": 6, "frequency_cm-1": 14, "speed_km_per_s": 2.5, "lifetime_ps": 98, "percent_of_heat": 1.2}, {"branch": 3, "at": "q = (1/19, 1/19, 0)", "equivalent_wavevectors": 6, "frequency_cm-1": 46, "speed_km_per_s": 4.8, "lifetime_ps": 28, "percent_of_heat": 0.9}, {"branch": 3, "at": "q = (2/19, 1/19, 0)", "equivalent_wavevectors": 12, "frequency_cm-1": 70, "speed_km_per_s": 4.6, "lifetime_ps": 15, "percent_of_heat": 0.8}, {"branch": 3, "at": "q = (1/19, 0, 1/11)", "equivalent_wavevectors": 12, "frequency_cm-1": 41, "speed_km_per_s": 5.5, "lifetime_ps": 7.2, "percent_of_heat": 0.7}, {"branch": 3, "at": "q = (2/19, 0, 0)", "equivalent_wavevectors": 6, "frequency_cm-1": 53, "speed_km_per_s": 4.7, "lifetime_ps": 22, "percent_of_heat": 0.7}], "heat_capacity_weighted_anharmonic_linewidth_percent_of_frequency": 1.6, "cubic_forces_at_classical_thermal_displacements_percent_of_harmonic": 26, "four_phonon_percent_of_heat_carrying_phonons_scattering": 19, "tunnelling_percent_of_conductivity": 3}, "ground_state": {"method": "r²SCAN", "program": "dft", "energy_above_hull_meV_per_atom": 0, "magnetic_order": "antiferromagnetic"}, "notes_on_the_results": {"notes": ["The forces are those of the antiferromagnetic state that was calculated, at 0 K. Its spins then have less symmetry than the crystal, so the fit averages the force constants over their domains, and misses the harmonic forces by 7.7%. Heat that the spins carry is left out, and so is their scattering of phonons. That scattering would lower the lattice's part, above all where the spins are disordered. In our test at 300 K, MnF₂, MnO and MnTe, and NiO and Fe₂O₃ with a U, came out at 0.7 to 1.4 times their measured conductivities, but Cr₂O₃ at 3.4 times.", "The conductivity would be 31% higher without four-phonon scattering, and 2% lower in the relaxation-time approximation.", "Our own correction for the longest sound waves, which phono3py's mesh samples poorly, gives 4% of the conductivity.", "Tunnelling isn't calculated again for the mean values without four-phonon scattering, with one isotope of each element and in grains, but is held at 0.22 W/(m K).", "By the fitted force constants, the lowest optical mode at Γ is 173 cm⁻¹, moving the atoms mostly perpendicular to c, with 100% of its kinetic energy on Se; and the lowest mode of the waves that double the cell, at M, is 90 cm⁻¹, with 61% of its kinetic energy on Se and 39% on V.", "A separate calculation of its harmonic spectrum, by frozen waves, found no imaginary mode at its own wavevectors.", "The remaining notes are on the crystal's structure and ground state.", "Its volume ends 11% larger than in the measured structure from which it began, which is beyond the usual error.", "In its magnetic order, a distortion strains the crystal by up to 0.9% and shifts atoms by up to 0.08 Å, which is averaged out in the structure that is given.", "Without a U, the gap in r²SCAN of a compound with moments on an open d shell can be several times too narrow."]}, "run_times": {"this_property": ["Drawing of randomly displaced supercells: 1 s on 4 vCPUs (AMD EPYC).", "r²SCAN single point, 36 runs (spin-polarised): from 21 s (48 atoms, 2×2×2 k-mesh) to 2.4 min (80 atoms, 2×2×2 k-mesh) on 16 vCPUs (AMD EPYC), summing to 34 min.", "PBEsol+U single point, 2 runs (16 atoms, spin-polarised): 8 s (36 k-points) and 27 s (150 k-points) on 4 vCPUs (AMD EPYC).", "PBEsol+U relaxation (16 atoms, 36 k-points, spin-polarised, 6 steps): 24 s on 4 vCPUs (AMD EPYC).", "PBEsol+U single point with band energies, 4 runs (16 atoms, 150 k-points, spin-polarised): from 11 s (bands at 15 k-points) to 23 s (bands at 74 k-points) on 16 vCPUs (AMD EPYC), summing to 68 s.", "PBEsol+U DFPT permittivity and Born charges with their ground state (16 atoms, 54 k-points, 360-point k-mesh for the field's response in a reduced basis, spin-polarised): 8.3 min on 32 vCPUs (Intel Xeon).", "phono3py and FourPhonon, phonon Boltzmann transport with three-phonon scattering and randomly sampled four-phonon processes, after a fit of force constants to given forces (4 atoms, 3,971 three-phonon q-points): 5.5 min on 16 vCPUs (AMD EPYC).", "Together these used 15 vCPU-hours."]}}